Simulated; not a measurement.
{"formula": "C12H16Br2CuN4O2", "space_group": "P-1", "property": "relaxed structure and formation energy", "method": {"name": "r²SCAN+rVV10", "program": "dft", "known_error": "On molecular and organic crystals with hydrogen in our tests, none with a Hubbard U, it put 14 formation energies 0.1 eV per atom below their measured enthalpies, and made volumes 5% too small, on average. Its competing phases and elements may have used any of our builds. Put on one zero, their energies agreed within 0.13 meV per atom in nine of ten, but about one magnetic run in fifty ended in another state."}, "notes": ["The hull is built from a list of measured and predicted phases of these elements, in the same method. Most of those were relaxed by a learned potential and then loosely by DFT, which in a few left the potential's cell as it was.", "In our tests the cohesive energies of 22 transition metals missed by 0.4 eV per atom on average, and a compound carries its elements' errors in proportion.", "The formation energy leaves out zero-point energy, which matters with so much hydrogen.", "The cohesive energy is relative to free atoms, and not to free molecules.", "An organic compound can lie far above the hull and still keep, since its bonds change only over high barriers.", "The groups are judged by their atoms' distances, and leave out bonds to metals.", "A label such as N1 counts that element's sites, in the structure's order.", "The formation energy is relative to N₂ molecules, H₂ molecules, fcc Cu, graphite, O₂ molecules and solid Br₂.", "Our list of phases has no other structure of this formula, so none was compared.", "r²SCAN binds monovalent Cu in halides too weakly against divalent Cu and the metal, by 0.3 to 0.5 eV for each Cu atom in our tests against measurement. So it makes the real CuCl, CuBr and CuI unstable, and halides with less Cu too stable.", "Its gap is called direct or indirect in the zone of the magnetic cell, which is twice as large as the crystal's primitive cell and folds its bands.", "Without a U, the gap in r²SCAN+rVV10 of a compound with moments on an open d shell can be several times too narrow.", "r²SCAN+rVV10 can choose the wrong magnetic order, or give one to a crystal that really has none."], "structure": {"cell": {"a": 3.852, "b": 7.888, "c": 12.355, "alpha": 86.91, "beta": 84.45, "gamma": 85.05}, "sites": [["N", "2i", 0.007, 0.1653, 0.8702], ["N", "2i", 0.0628, 0.6044, 0.3063], ["H", "2i", 0.0805, 0.575, 0.7946], ["H", "2i", 0.0846, 0.6297, 0.5132], ["H", "2i", 0.1235, 1.0178, 0.2293], ["H", "2i", 0.1368, 0.3685, 0.9542], ["H", "2i", 0.2102, 0.8802, 0.6139], ["H", "2i", 0.359, 0.1286, 0.45], ["H", "2i", 0.5088, 0.703, 0.6413], ["H", "2i", 0.5182, 0.615, 0.4501], ["Cu", "1a", 0, 0, 0], ["C", "2i", 0.0316, 0.4425, 0.7886], ["C", "2i", 0.0646, 0.3301, 0.8773], ["C", "2i", 0.0768, 0.8855, 0.2237], ["C", "2i", 0.116, 0.7672, 0.3117], ["C", "2i", 0.309, 0.7021, 0.4866], ["C", "2i", 0.4241, 0.7953, 0.5781], ["O", "2i", 0.2137, 0.8273, 0.4021], ["Br", "2i", 0.4391, 0.806, 0.9044]], "relaxed_in": "r²SCAN+rVV10", "before_relaxation": {"source": "a measured one from the Crystallography Open Database", "space_group": "P-1", "cell": {"a": 3.927, "b": 8.034, "c": 12.376, "alpha": 87.68, "beta": 85.61, "gamma": 85.49}, "sites": [["N", "2i", 0.0006, 0.1651, 0.8712], ["N", "2i", 0.0622, 0.6072, 0.3032], ["H", "2i", 0.0749, 0.5505, 0.8034], ["H", "2i", 0.1023, 0.6373, 0.51], ["H", "2i", 0.1197, 0.9966, 0.2324], ["H", "2i", 0.122, 0.3655, 0.9474], ["H", "2i", 0.2124, 0.8716, 0.6062], ["H", "2i", 0.4013, 0.1381, 0.446], ["H", "2i", 0.4745, 0.7176, 0.6373], ["H", "2i", 0.4925, 0.623, 0.4593], ["Cu", "1a", 0, 0, 0], ["C", "2i", 0.0296, 0.4376, 0.7947], ["C", "2i", 0.0594, 0.328, 0.8804], ["C", "2i", 0.0828, 0.8828, 0.223], ["C", "2i", 0.1175, 0.7656, 0.31], ["C", "2i", 0.3014, 0.7017, 0.4864], ["C", "2i", 0.4058, 0.7964, 0.579], ["O", "2i", 0.2121, 0.8251, 0.4024], ["Br", "2i", 0.4298, 0.8155, 0.9039]]}}, "values": {"formation_energy_eV_per_atom": -0.179, "energy_above_hull_meV_per_atom": 252, "cohesive_energy_eV_per_atom": 4.55, "band_gap_eV": 1.2, "gap_is_direct": false, "least_direct_gap_eV": 1.23, "density_g_per_cm3": 2.11, "volume_Å3_per_atom": 10.05, "magnetic_order": "antiferromagnetic", "kind_of_order_is_decided_in_this_method": true, "net_moment_μB_per_formula_unit": 0.0, "covalent_groups_of_non_metals_per_formula_unit": {"C6H8N2O": 2}, "dimensions_of_bonding": 0, "is_polar": false, "nearest_neighbours_Å": {"H–C": 1.08, "N–C": 1.32, "C–O": 1.34, "N–Cu": 2.01, "Cu–Br": 2.44}, "neighbours": {"N1": "2 C at 1.32 and 1.35 Å (118° apart) and 1 Cu at 2.01 Å", "N2": "2 C at 1.32 and 1.34 Å (116° apart)", "H1, H2, H3, H4, H5, H6, H7 and H8": "1 C at 1.08 to 1.09 Å", "Cu": "2 N at 2.01 Å (180° apart) and 4 Br (2 at 2.44 and 2 at 3.11 Å) [CuN₂Br₄ octahedron, uneven bonds]", "C1, C2 and C3": "1 H at 1.08 to 1.09 Å, 1 N at 1.32 to 1.35 Å and 1 C at 1.38 to 1.40 Å (N–C–C 120 to 123°)", "C4": "1 N at 1.32 Å, 1 O at 1.34 Å and 1 C at 1.40 Å", "C5": "2 H at 1.09 Å (108° apart), 1 O at 1.45 Å and 1 C at 1.50 Å (O–C–C 108°)", "C6": "3 H at 1.09 Å and 1 C at 1.50 Å", "O": "2 C at 1.34 and 1.45 Å (117° apart)", "Br": "2 Cu at 2.44 and 3.11 Å (87° apart)"}, "shortest_distances_of_other_pairs_Å": {"Cu–C": 2.9, "Cu–Cu": 3.85}, "lowest_mixture_of_other_formulas": [{"formula": "NH4Br", "space_group": "P-43m", "share_of_atoms": 0.324, "formation_energy_eV_per_atom": -0.6, "structure_is_from": "the Materials Project"}, {"formula": "C", "share_of_atoms": 0.311}, {"formula": "NH3·H2O", "space_group": "Pbca", "share_of_atoms": 0.189, "formation_energy_eV_per_atom": -0.675}, {"formula": "NH4CH2O2N", "space_group": "Ibam", "share_of_atoms": 0.149, "formation_energy_eV_per_atom": -0.731, "structure_is_from": "the Materials Project"}, {"formula": "Cu", "share_of_atoms": 0.027}], "energy_above_that_mixture_meV_per_atom": 252}, "measured": ["Measured at 130 K: a = 3.927 Å, b = 8.034 Å, c = 12.376 Å, α = 87.68°, β = 85.61° and γ = 85.49° (Herringer et al., Dalton Transactions, 2010; COD 7024934). The relaxed volume is 4.1% smaller. In the measured cell, the relaxed fractional coordinates put every atom but H within 0.09 Å of its measured place, and every H within 0.23 Å. A measured place of H is often rough, above all where it was found with X-rays, which hardly see H and put it too near the atom that it is bonded to.", "Measured: volume 10.48 Å³/atom (130 K, diffraction)."], "notes_on_the_results": {"notes": ["DFT reaches this structure both by itself and after a learned potential has taken the relaxation's first steps. No distortion of lower symmetry was looked for, except any that an order of spins or orbitals brings, so the crystal may be unstable against one.", "Through its 2 N and 4 Br, Cu shares edges with 2 Cu. That count leaves out C and O.", "The strongest bonds, judged by their lengths, form separate CuC₁₂O₂N₄H₁₆Br₂ groups, and the shortest contact between those is H–H at 2.14 Å. Between atoms other than H it is Cu–Br at 3.11 Å.", "The relaxed crystal is itself among the listed phases, and the Materials Project or the COD lists a sample in its space group."]}, "run_times": {"relaxation_and_ground_state": ["The learned potential PET-MAD, first guess at the structure, which DFT may not use (37 atoms): 24 s on 4 vCPUs (Intel Xeon).", "r²SCAN+rVV10 single point, 16 runs: from 6 s (37 atoms, 32 k-points, spin-polarised, light settings) to 31 s (37 atoms, 128 k-points, spin-polarised) on 16 vCPUs (AMD EPYC), summing to 3.7 min.", "r²SCAN+rVV10 relaxation, 9 runs (spin-polarised): from 10 s (37 atoms, 24 k-points, 2 steps) to 1.8 min (74 atoms, 60 k-points, 5 steps) on 16 vCPUs, summing to 5.3 min.", "r²SCAN+rVV10 single point with band energies, 2 runs (74 atoms, 60 k-points, spin-polarised): 49 s (bands at 45 k-points) and 62 s (bands at 67 k-points) on 16 vCPUs (AMD EPYC).", "Together these used 2.9 vCPU-hours."]}}